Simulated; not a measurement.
{"formula": "Co2TiSe3", "space_group": "P2_1/m", "property": "relaxed structure and formation energy", "method": {"name": "r²SCAN+rVV10", "program": "dft", "known_error": "On layered crystals in our tests, it missed measured formation enthalpies by 0.08 eV per atom and volumes by 1.9% on average. Its competing phases and elements may have used any of our builds. Put on one zero, their energies agreed within 0.13 meV per atom in nine of ten, but about one magnetic run in fifty ended in another state."}, "notes": ["The hull is built from a list of measured and predicted phases of these elements, in the same method. Most of those were relaxed by a learned potential and then loosely by DFT, which in a few left the potential's cell as it was.", "In our tests the cohesive energies of 22 transition metals missed by 0.4 eV per atom on average, and a compound carries its elements' errors in proportion.", "The states at the Fermi level are averaged over about 0.1 eV.", "A label such as Co1 counts that element's sites, in the structure's order.", "Our list of phases has no other structure of this formula, so none was compared.", "Without a U, r²SCAN+rVV10 can turn an insulating sulfide or selenide with moments into a metal, as r²SCAN did GaV₄S₈ in our tests, though most such metals had no gap in HSE06 either.", "r²SCAN+rVV10 can give a metal moments that are too large, or that the real one lacks, and can choose the wrong order.", "r²SCAN puts the magnetic metals Cr, Fe and Co too low in energy beside many of their compounds, so this crystal's energy above the hull may be too high."], "caution": "Some of these results are doubtful; see the notes after them.", "structure": {"cell": {"a": 7.058, "b": 3.524, "c": 9.663, "beta": 103.14}, "sites": [["Co", "2e", 0.0349, 0.25, 0.4306], ["Co", "2e", 0.5896, 0.25, 0.0855], ["Ti", "2e", 0.2425, 0.25, 0.7102], ["Se", "2e", 0.5896, 0.25, 0.8363], ["Se", "2e", 0.7196, 0.25, 0.4892], ["Se", "2e", 0.9357, 0.25, 0.1748]], "relaxed_in": "r²SCAN+rVV10", "before_relaxation": {"source": "a calculated one from the Alexandria database", "space_group": "P2_1/m", "cell": {"a": 7.306, "b": 3.639, "c": 9.613, "beta": 105.34}, "sites": [["Co", "2e", 0.0415, 0.25, 0.4253], ["Co", "2e", 0.5903, 0.25, 0.0862], ["Ti", "2e", 0.2105, 0.25, 0.7055], ["Se", "2e", 0.5615, 0.25, 0.8343], ["Se", "2e", 0.7541, 0.25, 0.5003], ["Se", "2e", 0.9308, 0.25, 0.1681]]}}, "values": {"formation_energy_eV_per_atom": -0.665, "energy_above_hull_meV_per_atom": 93, "cohesive_energy_eV_per_atom": 4.5, "band_gap_eV": 0.0, "states_at_fermi_level_per_eV_per_atom": 0.31, "unenhanced_sommerfeld_coefficient_mJ_per_K2_per_mol_of_atoms": 0.72, "density_g_per_cm3": 5.71, "volume_Å3_per_atom": 19.51, "magnetic_order": "antiferromagnetic", "kind_of_order_is_decided_in_this_method": false, "net_moment_μB_per_formula_unit": 0.0, "dimensions_of_bonding": 2, "is_polar": false, "nearest_neighbours_Å": {"Co–Co": 2.33, "Co–Se": 2.39, "Ti–Se": 2.48}, "neighbours": {"Co1": "2 Co at 2.33 Å, 4 Se (1 at 2.41, 1 at 2.42 and 2 at 2.47 Å) and 3 Ti (2 at 2.75 and 1 at 2.77 Å) [CoSe₄ tetrahedron, angles 91 to 123°]", "Co2": "4 Se (2 at 2.39, 1 at 2.40 and 1 at 2.41 Å), 2 Co at 2.55 Å and 2 Ti at 2.71 Å [CoSe₄ tetrahedron, angles 95 to 117°]", "Ti": "5 Se (1 at 2.48, 2 at 2.56 and 2 at 2.67 Å) and 5 Co (2 at 2.71, 2 at 2.75 and 1 at 2.77 Å)", "Se1": "3 Co (2 at 2.39 and 1 at 2.41 Å) and 1 Ti at 2.48 Å", "Se2": "3 Co (1 at 2.42 and 2 at 2.47 Å) and 2 Ti at 2.67 Å", "Se3": "2 Co at 2.40 and 2.41 Å and 2 Ti at 2.56 Å"}, "shortest_distances_of_other_pairs_Å": {"Ti–Ti": 3.52}, "lowest_mixture_of_other_formulas": [{"formula": "CoTi4Se8", "space_group": "C2/m", "share_of_atoms": 0.542, "formation_energy_eV_per_atom": -1.213, "structure_is_by_analogy": true}, {"formula": "Co3Se4", "space_group": "Fd-3m", "share_of_atoms": 0.292, "formation_energy_eV_per_atom": -0.346, "structure_is_from": "the Materials Project"}, {"formula": "Co", "share_of_atoms": 0.167}], "energy_above_that_mixture_meV_per_atom": 93}, "notes_on_the_results": {"notes": ["DFT reaches this structure both by itself and after a learned potential has taken the relaxation's first steps. No distortion of lower symmetry was looked for, except any that an order of spins or orbitals brings, so the crystal may be unstable against one.", "Through its 4 Se, Co1 shares edges with 2 Co and 3 Ti, and corners with 3 Co (Co–Se–Co 91 to 114°) and 2 Ti. Through its 4 Se, Co2 shares edges with 2 Co and 2 Ti, and corners with 3 Co (Co–Se–Co 95 to 114°) and 1 Ti. Through its 5 Se, Ti shares edges with 5 Co and 2 Ti, and corners with 3 Co.", "The strongest bonds, judged by their lengths, form layers, and the shortest contact between those is Se–Se at 3.61 Å.", "The formation energy is relative to ferromagnetic fcc Co (lower in r²SCAN+rVV10 than its usual form), ω-Ti (lower in r²SCAN+rVV10 than its usual form) and trigonal Se.", "The magnetic order is undecided, since the lowest states are too close to rank with confidence."]}, "run_times": {"relaxation_and_ground_state": ["The learned potential PET-OMat, first guess at the structure, which DFT may not use (12 atoms): 8 s on 4 vCPUs (AMD EPYC).", "r²SCAN+rVV10 single point, 2 runs (12 atoms, 48 k-points, spin-polarised): 22 to 25 s each on 4 vCPUs (AMD EPYC).", "r²SCAN+rVV10 single point, 31 runs (light settings): from 9 s (12 atoms, 180 k-points) to 71 s (24 atoms, 120 k-points, spin-polarised) on 16 vCPUs (AMD EPYC), summing to 15 min.", "r²SCAN+rVV10 relaxation, 11 runs (spin-polarised): from 33 s (12 atoms, 60 k-points, 12 steps) to 1.8 min (12 atoms, 160 k-points, 15 steps) on 16 vCPUs, summing to 14 min.", "r²SCAN+rVV10 single point (12 atoms, 180 k-points, spin-polarised, light settings): 30 s on 16 vCPUs (AMD EPYC).", "r²SCAN+rVV10 relaxation, with its SCF unconverged (12 atoms, 168 k-points, spin-polarised, 2 steps): 9.1 min on 16 vCPUs (AMD EPYC).", "r²SCAN+rVV10 relaxation, 3 runs (spin-polarised): from 8.6 min (24 atoms, 84 k-points, 9 steps) to 38 min (12 atoms, 168 k-points, 13 steps) on 16 vCPUs (AMD EPYC), summing to 56 min.", "r²SCAN+rVV10 single point with band energies (24 atoms, 192 k-points, bands at 172 k-points, spin-polarised): 2.1 min on 16 vCPUs (AMD EPYC).", "Together these used 26 vCPU-hours."]}}